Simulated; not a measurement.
{"formula": "EuHfAs2", "space_group": "R-3m", "property": "magnetic ground state among collinear orders", "method": {"name": "r²SCAN", "program": "dft", "known_error": "On compounds whose moments are Eu's in our tests, it told rightly whether a magnet has a net moment or is an antiferromagnet in 40 of 65, gave a net moment to 25 of the 51 antiferromagnets, and gave moments to all 6 that have no magnetic order. Its competing phases and elements may have used any of our builds. Put on one zero, their energies agreed within 0.13 meV per atom in nine of ten, but about one magnetic run in fifty ended in another state."}, "notes": ["The moments are spins alone, and a site's is that within a sphere whose radius is about 0.4 of its atom's shortest bond.", "The values with spin–orbit coupling rest on a further run, with no atom moved and the spins started along c. All the others leave it out.", "r²SCAN can make the volume of a compound of divalent Eu 5% too small.", "r²SCAN can choose the wrong magnetic order in a metal."], "caution": "Some of these results are doubtful; see the notes after them.", "structure": {"cell": {"a": 3.983, "c": 20.396}, "sites": [["Eu", "3a", 0, 0, 0], ["Hf", "3b", 0, 0, 0.5], ["As", "6c", 0, 0, 0.24]], "relaxed_in": "r²SCAN", "starting_structure": "a calculated one from the Alexandria database"}, "values": {"magnetic_order": "antiferromagnetic", "kind_of_order_is_decided_in_this_method": true, "net_moment_μB_per_formula_unit": 0.0, "site_moments_μB": {"Eu": [6.7, -6.7], "As": [0.03, -0.03]}, "with_spin_orbit": {"sizes_of_spin_moments_μB": {"Eu": 6.65}}, "without_it_on_the_same_k_points": {"sizes_of_spin_moments_μB": {"Eu": 6.7}}, "list_of_orders": [{"order": "the ground state's order (spins opposed in none of the Eu–Eu pairs at 3.98 Å, none at 6.90 Å and all at 7.18 Å)", "energy_meV_per_magnetic_atom": -8.0}, {"order": "parallel spins", "energy_meV_per_magnetic_atom": 0}, {"order": "spins opposed in 2/3 of the Eu–Eu pairs at 3.98 Å, 2/3 at 6.90 Å and 2/3 at 7.18 Å", "energy_meV_per_magnetic_atom": 2.8}, {"order": "spins opposed in 2/3 of the Eu–Eu pairs at 3.98 Å, 1/3 at 6.90 Å and 1/3 at 7.18 Å", "energy_meV_per_magnetic_atom": 6.3}]}, "ground_state": {"method": "r²SCAN", "program": "dft", "energy_above_hull_meV_per_atom": 0}, "notes_on_the_results": {"notes": ["By their coarse meshes of k-points, the list's energies can be several meV off.", "Spins are parallel out to 6.90 Å, and opposed in all of the Eu–Eu pairs at 7.18 Å and in none at 7.97 Å. The spins form alternating (001) layers, 6.8 Å apart.", "This is the lowest state found from five collinear starts. The list's distances and energies, per Eu, are from rougher runs with fewer k-points, on the structure relaxed from parallel spins. With the full k-points, and relaxed only where that promised a gain, this state lies 4.7 meV per Eu below parallel spins. Relaxing this order promised next to no gain, so its structure is the one to which the parallel start relaxed. The list leaves out further states, from +7.4 up.", "r²SCAN puts europium's filled 4f states too high, which often closes a gap. In that functional the crystal's electrons nearly fill whole bands, so the real one may well be a semiconductor.", "Spin–orbit coupling takes the ground state's density of states at the Fermi level from 0.43 to 0.68 per eV per atom. So large a change may come from a sharp peak, and is then unreliable."]}}